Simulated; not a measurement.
{"formula": "YCo2Al3", "space_group": "Cmcm", "property": "electric field gradients and quadrupole couplings", "method": {"name": "r²SCAN", "program": "dft", "known_error": "In our tests on 74 crystals, none a known magnet or with a U, 83 quadrupole couplings lay typically 10% from the measured ones, but small ones can be far off, and in four salts with nearly degenerate d orbitals Fe's Mössbauer splittings were mostly 1.6 to 3 times too large."}, "notes": ["The gradients are for atoms at rest. Vzz is the tensor's principal value of largest size. A coupling is the size of eQVzz/h, for the isotope's tabulated quadrupole moment Q (Stone, IAEA, INDC(NDS)-0833, 2021). A site's number counts its element's sites in the structure's order.", "The gradients are those of the magnetic state, whose order, uneven filling of the orbitals or slight distortion can give a site a gradient or an asymmetry that the structure's symmetry forbids. Where it makes a site's atoms differ, the largest is given. An NQR line leaves out the hyperfine field of that order, which would split it.", "The remaining notes are on the crystal's structure and ground state.", "r²SCAN puts the magnetic metals Cr, Fe and Co too low in energy beside many of their compounds, so one that has been made can seem unstable, most of all where that element is among its competing phases."], "caution": "Some of these results are doubtful; see the notes after them.", "values": {"sites": {"Y": {"Vzz_1e21_V_per_m2": -7.03, "asymmetry": 0.1}, "Co": {"Vzz_1e21_V_per_m2": -3.65, "asymmetry": 0.63, "isotope": "59Co", "quadrupole_coupling_size_MHz": 37.1, "highest_NQR_line_MHz": 7.61}, "Al1": {"Vzz_1e21_V_per_m2": 3.57, "asymmetry": 0.88, "Vzz_axis": "along b", "isotope": "27Al", "quadrupole_coupling_size_MHz": 12.6, "highest_NQR_line_MHz": 3.41}, "Al2": {"Vzz_1e21_V_per_m2": -2.98, "asymmetry": 0.79, "Vzz_axis": "at 37° to its shortest bond (to Co)", "isotope": "27Al", "quadrupole_coupling_size_MHz": 10.6, "highest_NQR_line_MHz": 2.9}}}, "structure": {"cell": {"a": 9.31, "b": 7.757, "c": 5.237}, "sites": [["Y", "4c", 0, 0.1435, 0.25], ["Co", "8e", 0.2851, 0, 0], ["Al", "4c", 0, 0.5314, 0.25], ["Al", "8g", 0.1882, 0.7761, 0.25]], "relaxed_in": "r²SCAN", "starting_structure": "a calculated one from the Alexandria database"}, "ground_state": {"method": "r²SCAN", "program": "dft", "energy_above_hull_meV_per_atom": 82, "magnetic_order": "antiferromagnetic", "kind_of_order_is_decided_in_this_method": false}, "notes_on_the_results": {"notes": ["By Löwdin's projections, Al1's p orbital along the axis of Vzz holds 0.72 electrons, and the two across it 0.84 each on average; Al2's p orbital along the axis of Vzz holds 0.86 electrons, and the two across it 0.77 each on average. These counts move charge from anions to cations, so they compare only between sites with like neighbours, and to about 0.03 electron. In our tests an imbalance of under 0.2 electron followed the gradient poorly.", "At Y and Co, a coarser mesh of k-points may change the gradient by up to a quarter, or by 0.04 × 10²¹ V/m² where it is small.", "Where the asymmetry is near 1, Vzz's sign and axis say little.", "The remaining notes are on the crystal's structure and ground state.", "Another structure of this formula, one built by analogy with a form of YNi₂Al₃, in space group P6/mmm, lies 25 meV per atom below the crystal.", "The magnetic order is undecided, since the lowest states are too close to rank with confidence. DFT often gives a metal weak moments that the real one lacks, so this one's may not be real."]}, "run_times": {"this_property": ["r²SCAN single point with electric field gradients, 2 runs (12 atoms, spin-polarised): 64 s (448 k-points) and 3.9 min (972 k-points) on 16 vCPUs (Intel Xeon).", "r²SCAN single point (12 atoms, 490 k-points, spin-polarised): 1.9 min on 16 vCPUs (Intel Xeon).", "Together these used 1.8 vCPU-hours."]}}